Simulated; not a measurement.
{"material": "Pt₂Ga₃ on Si(110)", "family": "metallic compounds on silicon and germanium", "design": {"semiconductor": "Si", "face": "(110)", "contact": "Pt2Ga3"}, "name": "Pt₂Ga₃ on Si(110)", "semiconductor": "Si", "semiconductor_face": "(110)", "contact": "Pt2Ga3", "contact_structure": "relaxed from COD 7221119", "contact_space_group": "P-3m1", "spin": "none, so any magnetic order is left out", "terminating_element": null, "segregated_element": null, "method": "Periodic cells of alternating semiconductor and contact, each with two interfaces and its own orientation of the contact, which takes the strain. The learned potential PET-MAD chose each cell's endings and arrangement. Our DFT code then relaxed all but the semiconductor's middle in r²SCAN (PAW, 480 eV). A barrier joins r²SCAN's Fermi level to the bulk's HSE06 band edges through the electrostatic potential in that middle, with spin–orbit coupling in the valence edge. It and the interface energy are means of the cell's two interfaces. The interface energy is against the bulk semiconductor and the strained contact, whose strain energy is the learned potential's, at the chemical potentials given, which are in the middle of any range that is left free, and against the pure element for any added atoms. That with no reservoir has each cell at the potentials that favour it least, of those that the two crystals allow. A relaxation has settled once its forces are under 0.12 eV/Å and the next step promises under 0.03 eV, or once they are under 0.35 eV/Å and two steps have gained under 0.03 eV.", "check_against_measurements": {"summary": "This method failed its comparison with measurements on such contacts. Against published barriers of 12 compound contacts on Si and Ge, half of them sputtered nitrides and most with one reading, it was 0.30 eV off (root mean square). The difference between two contacts was 0.36 eV off, which is worse than the 0.26 eV of predicting none, and had the right sign in only 7 of 18 pairs that differ by 0.2 eV or more. Three of the nitrides, including the worst miss, had an amorphous layer at the interface, which the calculation lacks, but it fails without them too. SiGe and interface energies are unchecked. So these values are this method's, and aren't known to be a real contact's.", "properties": {}}, "notes": ["every interface is clean and at 0 K; the search lets the outer 3 to 4 Å of each crystal mix, which for a reactive metal can take up most or all of the contact, as that may be only 11 Å thick", "the search is short and can miss the lowest arrangement, and the barriers have no image lowering or band bending", "the k-mesh is shifted to leave out the zone's centre, so states at a band's very edge aren't sampled; a negative barrier means that the Fermi level lies in the band, and its size is rough", "VASP supplied the band edges' small steps from the k-mesh to the true extrema, and the spin–orbit shift"], "caution": "Some of these results are doubtful; see the notes after them.", "electron_barrier_eV": 0.68, "hole_barrier_eV": 0.44, "hse06_band_gap_eV": 1.12, "interface_energy_J_per_m2": 0.53, "interface_energy_with_no_reservoir_J_per_m2": 1.15, "values_are": "means over the cells", "cells_without_a_result": 0, "barrier_standard_error_eV": 0.07, "barrier_standard_error_is": "from the 0.14 eV by which such a contact's cells usually scatter", "chemical_potentials_against_the_elements_eV": {"Si": 0.0, "Pt": -0.8, "Ga": -0.54}, "cells": [{"contact_face": "(0001)", "contact_strains_percent": [4.6, 2.5], "area_angstrom2": 83.7, "formula": "Ga35Pt31Si101", "electron_barrier_eV": 0.77, "hole_barrier_eV": 0.35, "interface_energy_J_per_m2": 0.44, "rough_electron_barriers_at_the_semiconductors_upper_and_lower_faces_from_the_field_in_its_middle_eV": [0.83, 0.72], "k_mesh": [4, 4, 1], "largest_force_eV_per_angstrom": 0.109, "relaxation_settled": true, "thickest_mixed_layer_angstrom": 0.7, "contact_atoms": 66, "contact_atoms_over_3.6_angstrom_from_the_semiconductors": 34, "structure_from_the_learned_potential": {"lattice_angstrom": [[-7.693, 0.0, 0.0], [-3.846, -10.879, 0.0], [-1.664, 3.62, 37.365]], "species": ["Ga", "Ga", "Ga", "Ga", "Ga", "Pt", "Pt", "Ga", "Pt", "Pt", "Pt", "Ga", "Ga", "Ga", "Ga", "Pt", "Pt", "Pt", "Pt", "Pt", "Si", "Si", "Si", "Si", "Si", "Si", "Si", "Si", "Si", "Si", "Si", "Si", "Si", "Si", "Si", "Si", "Si", "Si", "Si", "Si", "Si", "Si", "Si", "Si", "Si", "Si", "Si", "Si", "Si", "Si", "Si", "Si", "Si", "Si", "Si", "Si", "Si", "Si", "Si", "Si", "Si", "Si", "Si", "Si", "Si", "Si", "Si", "Si", "Si", "Si", "Si", "Si", "Si", "Si", "Si", "Si", "Si", "Si", "Si", "Si", "Si", "Si", "Si", "Si", "Si", "Si", "Si", "Si", "Si", "Si", "Si", "Si", "Si", "Si", "Si", "Si", "Si", "Si", "Si", "Si", "Si", "Si", "Si", "Si", "Si", "Si", "Si", "Si", "Si", "Si", "Si", "Si", "Si", "Si", "Si", "Si", "Si", "Si", "Pt", "Pt", "Pt", "Pt", "Pt", "Si", "Si", "Si", "Pt", "Ga", "Ga", "Ga", "Ga", "Ga", "Pt", "Pt", "Pt", "Pt", "Pt", "Ga", "Ga", "Ga", "Ga", "Ga", "Ga", "Ga", "Ga", "Ga", "Ga", "Pt", "Pt", "Pt", "Pt", "Pt", "Ga", "Ga", "Ga", "Ga", "Ga", "Pt", "Pt", "Pt", "Pt", "Pt", "Ga", "Ga", "Ga", "Ga", "Ga"], "cartesian_positions_angstrom": [[-2.483, -4.95, -15.265], [-5.676, -7.222, -15.132], [-1.97, -0.488, -15.121], [-9.797, -9.479, -15.098], [-5.779, -2.871, -15.059], [-3.159, -7.27, -14.218], [-3.296, -2.718, -14.197], [-8.392, -6.996, -14.21], [-7.371, -9.252, -14.132], [-6.914, -4.964, -14.026], [-7.15, -0.755, -14.0], [-8.395, -2.941, -13.842], [-4.628, -0.594, -13.565], [-4.585, -4.674, -12.949], [-3.871, -9.312, -12.761], [-1.937, -4.961, -12.754], [-1.966, -0.211, -12.644], [-5.522, -7.102, -12.629], [-5.674, -2.584, -11.995], [-9.256, -8.288, -11.804], [-6.772, -8.918, -11.713], [-7.7, -6.313, -11.703], [-3.36, -6.673, -11.573], [-7.739, -1.436, -11.518], [-1.869, -2.969, -11.367], [-3.695, -1.499, -11.292], [-5.662, -3.881, -9.912], [-9.611, -9.489, -9.794], [-3.875, -10.855, -9.644], [-5.895, -9.602, -9.607], [-3.803, -5.41, -9.606], [-7.543, -5.317, -9.59], [-3.932, -0.085, -9.441], [-1.847, -4.128, -9.372], [-5.764, -2.744, -7.775], [-9.608, -8.144, -7.808], [-5.782, -8.177, -7.723], [-7.661, -1.328, -7.697], [-7.656, -6.785, -7.739], [-3.868, -6.808, -7.718], [-1.899, -2.668, -7.573], [-3.873, -1.403, -7.558], [-9.608, -9.468, -5.814], [-5.76, -9.521, -5.777], [-5.781, -4.083, -5.809], [-1.915, -4.104, -5.731], [-7.688, -5.459, -5.78], [-3.856, -5.45, -5.781], [-3.858, 0.033, -5.726], [0.028, 0.02, -5.768], [-7.693, -6.8, -3.846], [-3.846, -6.8, -3.846], [-3.846, -1.36, -3.846], [-7.693, -1.36, -3.846], [-5.77, -2.72, -3.846], [-1.923, -2.72, -3.846], [-5.77, -8.159, -3.846], [-9.616, -8.159, -3.846], [-5.77, -4.08, -1.923], [-1.923, -4.08, -1.923], [-5.77, -9.519, -1.923], [-9.616, -9.519, -1.923], [-3.846, 0.0, -1.923], [0.0, 0.0, -1.923], [-3.846, -5.44, -1.923], [-7.693, -5.44, -1.923], [-3.846, -1.36, 0.0], [-7.693, -1.36, 0.0], [-3.846, -6.8, 0.0], [-7.693, -6.8, 0.0], [-5.77, -8.159, 0.0], [-9.616, -8.159, 0.0], [-1.923, -2.72, 0.0], [-5.77, -2.72, 0.0], [-5.77, -9.519, 1.923], [-9.616, -9.519, 1.923], [-1.923, -4.08, 1.923], [-5.77, -4.08, 1.923], [-3.846, -5.44, 1.923], [-7.693, -5.44, 1.923], [0.0, 0.0, 1.923], [-3.846, 0.0, 1.923], [-3.846, -6.8, 3.846], [-7.693, -6.8, 3.846], [-7.693, -1.36, 3.846], [-3.846, -1.36, 3.846], [-1.923, -2.72, 3.846], [-5.77, -2.72, 3.846], [-9.616, -8.159, 3.846], [-5.77, -8.159, 3.846], [-1.921, -4.088, 5.781], [-5.768, -4.088, 5.788], [-9.623, -9.524, 5.747], [-5.781, -9.516, 5.76], [-0.004, -0.01, 5.77], [-3.855, -0.008, 5.762], [-7.695, -5.442, 5.797], [-3.848, -5.44, 5.783], [-9.639, -8.112, 7.621], [-7.66, -1.446, 7.64], [-5.811, -8.1, 7.642], [-3.83, -1.424, 7.642], [-1.914, -2.753, 7.728], [-3.867, -6.771, 7.732], [-7.739, -6.746, 7.776], [-5.745, -2.801, 7.773], [-9.551, -9.584, 9.411], [-5.737, -9.543, 9.458], [-11.517, -10.906, 9.502], [-3.818, -0.045, 9.508], [-1.995, -3.965, 9.779], [-3.821, -5.529, 9.774], [-5.784, -4.124, 9.791], [-7.785, -5.44, 9.814], [-5.056, -8.385, 11.387], [-7.8, -1.386, 11.432], [-9.299, -8.473, 11.43], [-4.123, -1.217, 11.522], [-3.42, -6.774, 11.81], [-2.18, -2.645, 11.844], [-5.908, -2.901, 11.861], [-8.133, -6.421, 11.957], [-11.147, -9.959, 12.134], [-3.95, -4.435, 12.323], [-7.938, -4.091, 12.392], [-7.006, -8.394, 12.56], [-8.312, -10.263, 13.029], [-1.8, -0.063, 13.214], [-6.068, -1.282, 14.014], [-6.323, -5.758, 14.026], [-10.309, -7.837, 14.092], [-2.208, -3.566, 14.266], [-3.817, -5.603, 14.522], [-7.292, -3.449, 14.669], [-3.412, -1.407, 14.684], [-7.763, -7.742, 14.692], [-3.636, -10.108, 14.829], [-5.135, -8.039, 15.48], [-4.857, -3.438, 15.575], [-8.931, -5.669, 15.598], [-8.754, -9.999, 15.607], [-0.967, -1.363, 15.681], [-3.674, -10.035, 17.226], [-7.522, -7.858, 17.154], [-3.796, -5.744, 17.049], [-7.462, -3.558, 17.15], [-3.589, -1.322, 17.13], [-8.77, -10.061, 18.114], [-5.013, -7.878, 18.06], [-8.838, -5.668, 18.112], [-4.912, -3.528, 18.112], [-1.063, -1.371, 18.204], [-6.204, -1.354, 18.936], [-6.203, -10.046, 18.985], [-10.089, -7.865, 18.83], [-6.241, -5.699, 18.922], [-2.396, -3.536, 18.881], [-3.64, -10.011, 19.792], [-7.475, -7.834, 19.772], [-3.675, -5.779, 19.733], [-7.48, -3.548, 19.764], [-3.62, -1.324, 19.73], [-8.843, -9.885, 20.705], [-4.927, -7.926, 20.786], [-8.851, -5.675, 20.738], [-4.942, -3.659, 20.679], [-1.142, -1.394, 20.828]]}, "structure_relaxed_in_r2scan": {"lattice_angstrom": [[-7.693, 0.0, 0.0], [-3.846, -10.879, 0.0], [-1.674, 3.622, 37.401]], "species": ["Ga", "Ga", "Ga", "Ga", "Ga", "Pt", "Pt", "Ga", "Pt", "Pt", "Pt", "Ga", "Ga", "Ga", "Ga", "Pt", "Pt", "Pt", "Pt", "Pt", "Si", "Si", "Si", "Si", "Si", "Si", "Si", "Si", "Si", "Si", "Si", "Si", "Si", "Si", "Si", "Si", "Si", "Si", "Si", "Si", "Si", "Si", "Si", "Si", "Si", "Si", "Si", "Si", "Si", "Si", "Si", "Si", "Si", "Si", "Si", "Si", "Si", "Si", "Si", "Si", "Si", "Si", "Si", "Si", "Si", "Si", "Si", "Si", "Si", "Si", "Si", "Si", "Si", "Si", "Si", "Si", "Si", "Si", "Si", "Si", "Si", "Si", "Si", "Si", "Si", "Si", "Si", "Si", "Si", "Si", "Si", "Si", "Si", "Si", "Si", "Si", "Si", "Si", "Si", "Si", "Si", "Si", "Si", "Si", "Si", "Si", "Si", "Si", "Si", "Si", "Si", "Si", "Si", "Si", "Si", "Si", "Si", "Si", "Pt", "Pt", "Pt", "Pt", "Pt", "Si", "Si", "Si", "Pt", "Ga", "Ga", "Ga", "Ga", "Ga", "Pt", "Pt", "Pt", "Pt", "Pt", "Ga", "Ga", "Ga", "Ga", "Ga", "Ga", "Ga", "Ga", "Ga", "Ga", "Pt", "Pt", "Pt", "Pt", "Pt", "Ga", "Ga", "Ga", "Ga", "Ga", "Pt", "Pt", "Pt", "Pt", "Pt", "Ga", "Ga", "Ga", "Ga", "Ga"], "cartesian_positions_angstrom": [[-2.505, -4.935, -15.283], [-5.665, -7.182, -15.165], [-1.941, -0.555, -15.126], [-9.778, -9.479, -15.099], [-5.79, -2.853, -15.069], [-3.159, -7.249, -14.258], [-3.318, -2.725, -14.192], [-8.407, -6.961, -14.252], [-7.429, -9.197, -14.12], [-6.913, -4.957, -14.032], [-7.13, -0.764, -13.962], [-8.391, -2.952, -13.822], [-4.609, -0.573, -13.56], [-4.589, -4.644, -12.969], [-3.888, -9.27, -12.841], [-1.922, -5.016, -12.753], [-1.973, -0.133, -12.671], [-5.495, -7.119, -12.662], [-5.645, -2.556, -11.977], [-9.27, -8.237, -11.844], [-6.76, -8.869, -11.688], [-7.626, -6.28, -11.716], [-3.394, -6.648, -11.559], [-7.773, -1.432, -11.547], [-1.85, -3.039, -11.335], [-3.614, -1.503, -11.315], [-5.648, -3.865, -9.904], [-9.624, -9.481, -9.826], [-3.895, -10.852, -9.667], [-5.935, -9.613, -9.587], [-3.818, -5.419, -9.575], [-7.505, -5.332, -9.582], [-3.958, -0.108, -9.455], [-1.829, -4.17, -9.33], [-5.778, -2.757, -7.77], [-9.61, -8.151, -7.827], [-5.786, -8.194, -7.706], [-7.663, -1.321, -7.71], [-7.654, -6.796, -7.734], [-3.875, -6.822, -7.701], [-1.901, -2.667, -7.572], [-3.893, -1.414, -7.563], [-9.609, -9.468, -5.821], [-5.76, -9.53, -5.769], [-5.79, -4.093, -5.806], [-1.92, -4.1, -5.729], [-7.697, -5.464, -5.78], [-3.86, -5.449, -5.777], [-3.861, 0.027, -5.732], [0.03, 0.015, -5.771], [-7.693, -6.8, -3.846], [-3.846, -6.8, -3.846], [-3.846, -1.36, -3.846], [-7.693, -1.36, -3.846], [-5.77, -2.72, -3.846], [-1.923, -2.72, -3.846], [-5.77, -8.159, -3.846], [-9.616, -8.159, -3.846], [-5.77, -4.08, -1.923], [-1.923, -4.08, -1.923], [-5.77, -9.519, -1.923], [-9.616, -9.519, -1.923], [-3.846, 0.0, -1.923], [0.0, 0.0, -1.923], [-3.846, -5.44, -1.923], [-7.693, -5.44, -1.923], [-3.846, -1.36, 0.0], [-7.693, -1.36, 0.0], [-3.846, -6.8, 0.0], [-7.693, -6.8, 0.0], [-5.77, -8.159, 0.0], [-9.616, -8.159, 0.0], [-1.923, -2.72, 0.0], [-5.77, -2.72, 0.0], [-5.77, -9.519, 1.923], [-9.616, -9.519, 1.923], [-1.923, -4.08, 1.923], [-5.77, -4.08, 1.923], [-3.846, -5.44, 1.923], [-7.693, -5.44, 1.923], [0.0, 0.0, 1.923], [-3.846, 0.0, 1.923], [-3.846, -6.8, 3.846], [-7.693, -6.8, 3.846], [-7.693, -1.36, 3.846], [-3.846, -1.36, 3.846], [-1.923, -2.72, 3.846], [-5.77, -2.72, 3.846], [-9.616, -8.159, 3.846], [-5.77, -8.159, 3.846], [-1.918, -4.086, 5.78], [-5.767, -4.088, 5.784], [-9.624, -9.522, 5.742], [-5.779, -9.52, 5.755], [-0.001, -0.012, 5.774], [-3.856, -0.001, 5.754], [-7.692, -5.441, 5.794], [-3.846, -5.437, 5.782], [-9.633, -8.107, 7.604], [-7.652, -1.445, 7.651], [-5.805, -8.097, 7.624], [-3.834, -1.411, 7.633], [-1.921, -2.749, 7.723], [-3.864, -6.768, 7.729], [-7.733, -6.739, 7.776], [-5.74, -2.803, 7.767], [-9.547, -9.552, 9.41], [-5.722, -9.53, 9.448], [-11.506, -10.89, 9.51], [-3.814, -0.015, 9.487], [-2.02, -3.972, 9.75], [-3.84, -5.529, 9.764], [-5.78, -4.12, 9.773], [-7.796, -5.407, 9.78], [-5.072, -8.376, 11.371], [-7.803, -1.377, 11.445], [-9.314, -8.467, 11.435], [-4.102, -1.186, 11.498], [-3.422, -6.793, 11.821], [-2.212, -2.697, 11.848], [-5.88, -2.867, 11.837], [-8.086, -6.384, 11.942], [-11.184, -9.956, 12.15], [-3.986, -4.457, 12.35], [-7.885, -4.08, 12.435], [-7.03, -8.388, 12.547], [-8.29, -10.292, 13.041], [-1.826, -0.129, 13.211], [-6.032, -1.292, 14.007], [-6.315, -5.748, 14.073], [-10.285, -7.812, 14.122], [-2.152, -3.6, 14.293], [-3.825, -5.58, 14.522], [-7.257, -3.413, 14.683], [-3.36, -1.478, 14.712], [-7.722, -7.726, 14.699], [-3.652, -10.122, 14.814], [-5.134, -8.026, 15.505], [-4.871, -3.45, 15.644], [-8.978, -5.706, 15.652], [-8.784, -9.973, 15.594], [-0.963, -1.36, 15.723], [-3.712, -10.01, 17.229], [-7.556, -7.845, 17.174], [-3.818, -5.776, 17.066], [-7.481, -3.552, 17.161], [-3.624, -1.318, 17.151], [-8.821, -10.053, 18.08], [-5.065, -7.886, 18.082], [-8.87, -5.676, 18.152], [-4.905, -3.549, 18.159], [-1.077, -1.342, 18.24], [-6.207, -1.359, 18.955], [-6.203, -10.038, 18.992], [-10.085, -7.865, 18.91], [-6.239, -5.696, 18.923], [-2.398, -3.53, 18.871], [-3.601, -9.986, 19.819], [-7.447, -7.83, 19.809], [-3.647, -5.798, 19.779], [-7.465, -3.551, 19.769], [-3.613, -1.288, 19.753], [-8.806, -9.892, 20.713], [-4.911, -7.918, 20.826], [-8.807, -5.681, 20.781], [-4.931, -3.678, 20.692], [-1.124, -1.351, 20.844]]}}, {"contact_face": "(10-11)", "contact_strains_percent": [4.6, -1.9], "area_angstrom2": 83.7, "formula": "Ga36Pt33Si104", "electron_barrier_eV": 0.6, "hole_barrier_eV": 0.52, "interface_energy_J_per_m2": 0.49, "k_mesh": [4, 2, 1], "largest_force_eV_per_angstrom": 0.083, "relaxation_settled": true, "thickest_mixed_layer_angstrom": 0.5, "contact_atoms": 69, "contact_atoms_over_3.6_angstrom_from_the_semiconductors": 37, "structure_from_the_learned_potential": {"lattice_angstrom": [[3.846, 5.44, 0.0], [-11.539, 5.44, 0.0], [6.795, -0.733, 38.461]], "species": ["Pt", "Pt", "Pt", "Pt", "Pt", "Pt", "Ga", "Ga", "Ga", "Ga", "Ga", "Ga", "Ga", "Ga", "Ga", "Pt", "Pt", "Pt", "Pt", "Pt", "Pt", "Si", "Si", "Si", "Pt", "Si", "Si", "Si", "Si", "Si", "Si", "Si", "Si", "Si", "Si", "Si", "Si", "Si", "Si", "Si", "Si", "Si", "Si", "Si", "Si", "Si", "Si", "Si", "Si", "Si", "Si", "Si", "Si", "Si", "Si", "Si", "Si", "Si", "Si", "Si", "Si", "Si", "Si", "Si", "Si", "Si", "Si", "Si", "Si", "Si", "Si", "Si", "Si", "Si", "Si", "Si", "Si", "Si", "Si", "Si", "Si", "Si", "Si", "Si", "Si", "Si", "Si", "Si", "Si", "Si", "Si", "Si", "Si", "Si", "Si", "Si", "Si", "Si", "Si", "Si", "Si", "Si", "Si", "Si", "Si", "Si", "Si", "Si", "Si", "Si", "Si", "Si", "Si", "Si", "Si", "Si", "Si", "Si", "Si", "Si", "Si", "Si", "Si", "Pt", "Pt", "Si", "Pt", "Si", "Si", "Pt", "Pt", "Pt", "Pt", "Pt", "Ga", "Ga", "Ga", "Ga", "Ga", "Ga", "Ga", "Ga", "Ga", "Pt", "Pt", "Pt", "Pt", "Pt", "Pt", "Ga", "Ga", "Ga", "Ga", "Ga", "Ga", "Ga", "Ga", "Ga", "Pt", "Pt", "Pt", "Pt", "Pt", "Pt", "Ga", "Ga", "Ga", "Ga", "Ga", "Ga", "Ga", "Ga", "Ga"], "cartesian_positions_angstrom": [[-1.283, 1.88, -16.405], [-1.018, 4.886, -16.201], [-9.914, 6.607, -16.263], [-6.454, 9.149, -16.183], [-3.432, 8.488, -16.128], [-3.897, 5.475, -16.032], [-5.461, 7.241, -14.906], [-2.693, 3.462, -14.878], [-8.461, 4.967, -14.818], [-8.274, 7.927, -14.811], [0.399, 2.879, -14.684], [-2.094, 6.812, -14.59], [0.41, 5.742, -14.384], [-5.624, 4.245, -14.515], [-7.45, 10.716, -14.257], [-1.48, 1.567, -13.582], [1.964, 4.104, -13.175], [-6.971, 6.12, -13.162], [-4.214, 2.513, -13.086], [-4.044, 6.312, -13.006], [-9.425, 4.74, -12.396], [-8.514, 7.544, -12.03], [-5.619, 7.818, -11.874], [-2.388, 7.627, -11.838], [0.723, 1.768, -11.761], [-3.608, 4.394, -11.706], [-7.74, 9.804, -11.601], [-7.228, 4.311, -11.569], [-1.822, 2.746, -11.59], [0.164, 4.126, -11.547], [-1.976, 6.728, -9.671], [-9.591, 6.79, -9.69], [-5.697, 6.88, -9.648], [0.018, 5.466, -9.619], [-7.596, 5.472, -9.57], [-1.961, 1.446, -9.597], [-3.886, 5.359, -9.569], [3.797, 5.497, -9.565], [-1.934, 8.117, -7.734], [-9.61, 8.171, -7.749], [-5.743, 8.209, -7.711], [0.011, 4.096, -7.699], [-7.656, 4.097, -7.669], [-7.693, 9.522, -7.678], [-1.919, 2.75, -7.66], [-3.871, 4.041, -7.65], [-5.765, 6.824, -5.786], [-1.929, 6.788, -5.781], [-9.612, 6.811, -5.797], [-1.915, 1.361, -5.763], [-7.681, 5.457, -5.757], [-3.862, 5.441, -5.761], [-11.533, 5.443, -5.764], [0.007, 5.444, -5.766], [-7.693, 4.08, -3.846], [-3.846, 4.08, -3.846], [-7.693, 9.519, -3.846], [0.0, 4.08, -3.846], [-5.77, 8.159, -3.846], [-5.77, 2.72, -3.846], [-9.616, 8.159, -3.846], [-1.923, 2.72, -3.846], [-5.77, 6.8, -1.923], [-1.923, 6.8, -1.923], [-9.616, 6.8, -1.923], [-1.923, 1.36, -1.923], [-7.693, 5.44, -1.923], [-3.846, 5.44, -1.923], [-11.539, 5.44, -1.923], [0.0, 5.44, -1.923], [-7.693, 4.08, 0.0], [-3.846, 4.08, 0.0], [-7.693, 9.519, 0.0], [0.0, 4.08, 0.0], [-5.77, 8.159, 0.0], [-5.77, 2.72, 0.0], [-9.616, 8.159, 0.0], [-1.923, 2.72, 0.0], [-5.77, 6.8, 1.923], [-1.923, 6.8, 1.923], [-9.616, 6.8, 1.923], [-1.923, 1.36, 1.923], [-7.693, 5.44, 1.923], [-3.846, 5.44, 1.923], [-11.539, 5.44, 1.923], [0.0, 5.44, 1.923], [-7.693, 4.08, 3.846], [-3.846, 4.08, 3.846], [-7.693, 9.519, 3.846], [0.0, 4.08, 3.846], [-5.77, 8.159, 3.846], [-5.77, 2.72, 3.846], [-9.616, 8.159, 3.846], [-1.923, 2.72, 3.846], [-5.77, 6.786, 5.739], [-1.939, 6.806, 5.794], [-9.605, 6.811, 5.795], [-1.93, 1.342, 5.753], [-7.696, 5.43, 5.8], [-3.85, 5.428, 5.771], [-11.533, 5.453, 5.751], [-0.015, 5.438, 5.774], [-5.78, 8.18, 7.62], [-0.02, 4.035, 7.669], [-3.851, 4.03, 7.672], [-1.93, 2.7, 7.661], [-7.681, 9.552, 7.671], [-9.605, 8.203, 7.721], [-7.706, 4.067, 7.748], [-1.947, 8.139, 7.756], [-5.744, 6.677, 9.386], [-0.035, 5.412, 9.552], [-3.826, 5.371, 9.582], [0.033, 0.078, 9.568], [-1.975, 1.33, 9.567], [-7.702, 5.477, 9.674], [-1.915, 6.796, 9.71], [-9.589, 6.9, 9.696], [-5.89, 7.728, 11.414], [-7.462, 9.522, 11.402], [-4.022, 4.158, 11.612], [-2.598, 1.947, 11.756], [1.836, 3.116, 11.732], [0.449, 4.997, 11.812], [-1.28, 7.545, 11.954], [-7.903, 5.553, 12.089], [-10.21, 6.315, 12.098], [-3.623, 7.949, 12.188], [-1.713, 4.319, 12.224], [-5.331, 9.35, 13.277], [-3.24, 5.804, 13.338], [-0.758, 2.428, 13.312], [-6.204, 6.483, 13.408], [2.854, 4.718, 13.403], [-1.326, 7.153, 14.519], [-10.657, 6.085, 14.656], [-7.402, 8.349, 14.69], [-4.822, 4.685, 14.848], [0.995, 3.517, 14.782], [-2.164, 1.151, 14.883], [-1.868, 4.179, 14.922], [-4.216, 7.673, 14.962], [-7.938, 5.173, 14.999], [-3.574, 2.832, 16.266], [-6.142, 6.552, 16.31], [2.89, 4.714, 16.274], [-0.129, 5.365, 16.311], [-9.088, 7.162, 16.291], [-6.456, 3.505, 16.369], [-4.502, 7.702, 17.785], [-10.864, 5.895, 17.704], [-1.911, 4.027, 17.739], [1.183, 3.56, 17.786], [-1.445, 7.071, 17.733], [-7.717, 5.422, 17.941], [-7.288, 8.47, 17.782], [-2.137, 1.137, 17.845], [-4.732, 4.772, 17.867], [-9.162, 7.188, 19.255], [-0.084, 5.308, 19.298], [-6.539, 3.469, 19.267], [-5.662, 9.629, 19.287], [-0.52, 2.332, 19.31], [-3.059, 5.917, 19.254], [-7.418, 8.247, 20.647], [1.559, 6.47, 20.742], [-4.948, 4.637, 20.778], [-1.827, 4.085, 20.713], [-4.325, 7.794, 20.781], [-10.822, 5.948, 20.801], [1.293, 3.579, 20.903], [-1.285, 7.188, 20.796], [-7.779, 5.338, 20.932]]}, "structure_relaxed_in_r2scan": {"lattice_angstrom": [[3.846, 5.44, 0.0], [-11.539, 5.44, 0.0], [6.857, -0.729, 38.447]], "species": ["Pt", "Pt", "Pt", "Pt", "Pt", "Pt", "Ga", "Ga", "Ga", "Ga", "Ga", "Ga", "Ga", "Ga", "Ga", "Pt", "Pt", "Pt", "Pt", "Pt", "Pt", "Si", "Si", "Si", "Pt", "Si", "Si", "Si", "Si", "Si", "Si", "Si", "Si", "Si", "Si", "Si", "Si", "Si", "Si", "Si", "Si", "Si", "Si", "Si", "Si", "Si", "Si", "Si", "Si", "Si", "Si", "Si", "Si", "Si", "Si", "Si", "Si", "Si", "Si", "Si", "Si", "Si", "Si", "Si", "Si", "Si", "Si", "Si", "Si", "Si", "Si", "Si", "Si", "Si", "Si", "Si", "Si", "Si", "Si", "Si", "Si", "Si", "Si", "Si", "Si", "Si", "Si", "Si", "Si", "Si", "Si", "Si", "Si", "Si", "Si", "Si", "Si", "Si", "Si", "Si", "Si", "Si", "Si", "Si", "Si", "Si", "Si", "Si", "Si", "Si", "Si", "Si", "Si", "Si", "Si", "Si", "Si", "Si", "Si", "Si", "Si", "Si", "Si", "Pt", "Pt", "Si", "Pt", "Si", "Si", "Pt", "Pt", "Pt", "Pt", "Pt", "Ga", "Ga", "Ga", "Ga", "Ga", "Ga", "Ga", "Ga", "Ga", "Pt", "Pt", "Pt", "Pt", "Pt", "Pt", "Ga", "Ga", "Ga", "Ga", "Ga", "Ga", "Ga", "Ga", "Ga", "Pt", "Pt", "Pt", "Pt", "Pt", "Pt", "Ga", "Ga", "Ga", "Ga", "Ga", "Ga", "Ga", "Ga", "Ga"], "cartesian_positions_angstrom": [[-1.31, 1.907, -16.413], [-1.031, 4.942, -16.176], [-9.937, 6.647, -16.268], [-6.496, 9.161, -16.177], [-3.451, 8.434, -16.06], [-3.942, 5.41, -16.003], [-5.512, 7.238, -14.933], [-2.66, 3.482, -14.877], [-8.489, 4.974, -14.861], [-8.293, 7.923, -14.798], [0.406, 2.932, -14.721], [-2.068, 6.816, -14.604], [0.42, 5.759, -14.368], [-5.674, 4.241, -14.523], [-7.476, 10.745, -14.303], [-1.476, 1.614, -13.556], [1.965, 4.157, -13.17], [-6.981, 6.115, -13.197], [-4.192, 2.561, -13.075], [-4.03, 6.31, -13.033], [-9.42, 4.671, -12.432], [-8.489, 7.607, -12.039], [-5.683, 7.766, -11.848], [-2.37, 7.64, -11.844], [0.76, 1.7, -11.792], [-3.62, 4.425, -11.669], [-7.741, 9.829, -11.584], [-7.234, 4.318, -11.586], [-1.824, 2.783, -11.568], [0.229, 4.036, -11.512], [-1.951, 6.721, -9.678], [-9.594, 6.773, -9.688], [-5.714, 6.875, -9.625], [0.041, 5.449, -9.627], [-7.601, 5.454, -9.556], [-1.942, 1.442, -9.593], [-3.878, 5.382, -9.534], [3.809, 5.497, -9.535], [-1.926, 8.112, -7.735], [-9.605, 8.151, -7.754], [-5.749, 8.204, -7.699], [0.025, 4.09, -7.702], [-7.657, 4.086, -7.659], [-7.702, 9.514, -7.668], [-1.917, 2.75, -7.663], [-3.868, 4.039, -7.64], [-5.762, 6.822, -5.781], [-1.923, 6.786, -5.784], [-9.612, 6.805, -5.8], [-1.912, 1.361, -5.763], [-7.678, 5.453, -5.756], [-3.859, 5.44, -5.757], [-11.535, 5.438, -5.762], [0.012, 5.439, -5.771], [-7.693, 4.08, -3.846], [-3.846, 4.08, -3.846], [-7.693, 9.519, -3.846], [0.0, 4.08, -3.846], [-5.77, 8.159, -3.846], [-5.77, 2.72, -3.846], [-9.616, 8.159, -3.846], [-1.923, 2.72, -3.846], [-5.77, 6.8, -1.923], [-1.923, 6.8, -1.923], [-9.616, 6.8, -1.923], [-1.923, 1.36, -1.923], [-7.693, 5.44, -1.923], [-3.846, 5.44, -1.923], [-11.539, 5.44, -1.923], [0.0, 5.44, -1.923], [-7.693, 4.08, 0.0], [-3.846, 4.08, 0.0], [-7.693, 9.519, 0.0], [0.0, 4.08, 0.0], [-5.77, 8.159, 0.0], [-5.77, 2.72, 0.0], [-9.616, 8.159, 0.0], [-1.923, 2.72, 0.0], [-5.77, 6.8, 1.923], [-1.923, 6.8, 1.923], [-9.616, 6.8, 1.923], [-1.923, 1.36, 1.923], [-7.693, 5.44, 1.923], [-3.846, 5.44, 1.923], [-11.539, 5.44, 1.923], [0.0, 5.44, 1.923], [-7.693, 4.08, 3.846], [-3.846, 4.08, 3.846], [-7.693, 9.519, 3.846], [0.0, 4.08, 3.846], [-5.77, 8.159, 3.846], [-5.77, 2.72, 3.846], [-9.616, 8.159, 3.846], [-1.923, 2.72, 3.846], [-5.764, 6.791, 5.741], [-1.932, 6.81, 5.794], [-9.595, 6.811, 5.801], [-1.929, 1.345, 5.755], [-7.687, 5.433, 5.8], [-3.844, 5.431, 5.771], [-11.53, 5.461, 5.751], [-0.012, 5.441, 5.767], [-5.768, 8.198, 7.611], [-0.017, 4.029, 7.65], [-3.846, 4.046, 7.672], [-1.932, 2.704, 7.652], [-7.678, 9.56, 7.668], [-9.602, 8.21, 7.723], [-7.688, 4.072, 7.742], [-1.933, 8.141, 7.753], [-5.718, 6.699, 9.37], [-0.03, 5.428, 9.492], [-3.8, 5.389, 9.582], [0.034, 0.096, 9.561], [-1.965, 1.339, 9.567], [-7.684, 5.489, 9.651], [-1.887, 6.818, 9.709], [-9.577, 6.879, 9.678], [-5.929, 7.725, 11.419], [-7.501, 9.503, 11.381], [-4.01, 4.177, 11.607], [-2.62, 2.002, 11.743], [1.806, 3.142, 11.751], [0.425, 5.018, 11.771], [-1.304, 7.579, 11.983], [-7.909, 5.541, 12.071], [-10.219, 6.332, 12.073], [-3.645, 7.934, 12.232], [-1.696, 4.277, 12.283], [-5.36, 9.36, 13.23], [-3.239, 5.812, 13.335], [-0.783, 2.372, 13.373], [-6.228, 6.48, 13.41], [2.864, 4.677, 13.405], [-1.371, 7.149, 14.572], [-10.707, 6.108, 14.679], [-7.405, 8.342, 14.71], [-4.852, 4.622, 14.753], [0.99, 3.453, 14.832], [-2.207, 1.113, 14.894], [-1.857, 4.203, 14.935], [-4.238, 7.668, 14.957], [-7.933, 5.16, 14.981], [-3.56, 2.864, 16.243], [-6.14, 6.56, 16.302], [2.884, 4.683, 16.266], [-0.125, 5.364, 16.311], [-9.081, 7.096, 16.289], [-6.455, 3.494, 16.345], [-4.475, 7.702, 17.767], [-10.88, 5.86, 17.735], [-1.897, 4.032, 17.742], [1.19, 3.558, 17.815], [-1.386, 7.108, 17.792], [-7.758, 5.386, 17.907], [-7.277, 8.446, 17.79], [-2.145, 1.143, 17.836], [-4.727, 4.806, 17.816], [-9.149, 7.2, 19.224], [-0.076, 5.309, 19.287], [-6.515, 3.508, 19.233], [-5.676, 9.612, 19.325], [-0.522, 2.294, 19.33], [-3.056, 5.916, 19.242], [-7.44, 8.27, 20.664], [1.562, 6.469, 20.748], [-4.92, 4.655, 20.757], [-1.838, 4.078, 20.67], [-4.325, 7.778, 20.691], [-10.79, 5.965, 20.809], [1.268, 3.583, 20.898], [-1.285, 7.22, 20.78], [-7.745, 5.36, 20.89]]}}, {"contact_face": "(10-11)", "contact_strains_percent": [0.8, -4.6], "area_angstrom2": 104.6, "formula": "Ga48Pt43Si139", "electron_barrier_eV": 0.62, "hole_barrier_eV": 0.5, "interface_energy_J_per_m2": 0.55, "k_mesh": [4, 2, 1], "largest_force_eV_per_angstrom": 0.068, "relaxation_settled": true, "thickest_mixed_layer_angstrom": 0.9, "contact_atoms": 91, "contact_atoms_over_3.6_angstrom_from_the_semiconductors": 50, "structure_from_the_learned_potential": {"lattice_angstrom": [[3.846, 5.44, 0.0], [-11.539, 10.879, 0.0], [-4.932, 5.945, 40.48]], "species": ["Pt", "Pt", "Pt", "Pt", "Pt", "Pt", "Pt", "Pt", "Ga", "Ga", "Ga", "Ga", "Ga", "Ga", "Ga", "Ga", "Ga", "Ga", "Ga", "Ga", "Pt", "Pt", "Pt", "Pt", "Pt", "Pt", "Pt", "Pt", "Si", "Si", "Si", "Si", "Si", "Si", "Si", "Si", "Si", "Pt", "Si", "Si", "Si", "Si", "Si", "Si", "Si", "Si", "Si", "Si", "Si", "Si", "Si", "Si", "Si", "Si", "Si", "Si", "Si", "Si", "Si", "Si", "Si", "Si", "Si", "Si", "Si", "Si", "Si", "Si", "Si", "Si", "Si", "Si", "Si", "Si", "Si", "Si", "Si", "Si", "Si", "Si", "Si", "Si", "Si", "Si", "Si", "Si", "Si", "Si", "Si", "Si", "Si", "Si", "Si", "Si", "Si", "Si", "Si", "Si", "Si", "Si", "Si", "Si", "Si", "Si", "Si", "Si", "Si", "Si", "Si", "Si", "Si", "Si", "Si", "Si", "Si", "Si", "Si", "Si", "Si", "Si", "Si", "Si", "Si", "Si", "Si", "Si", "Si", "Si", "Si", "Si", "Si", "Si", "Si", "Si", "Si", "Si", "Si", "Si", "Si", "Si", "Si", "Si", "Si", "Si", "Si", "Si", "Si", "Si", "Si", "Si", "Si", "Si", "Si", "Si", "Si", "Si", "Si", "Si", "Si", "Si", "Si", "Si", "Si", "Si", "Si", "Si", "Si", "Pt", "Pt", "Pt", "Pt", "Si", "Pt", "Pt", "Pt", "Pt", "Pt", "Pt", "Ga", "Ga", "Ga", "Ga", "Ga", "Ga", "Ga", "Ga", "Ga", "Ga", "Ga", "Ga", "Pt", "Pt", "Pt", "Pt", "Pt", "Pt", "Pt", "Pt", "Ga", "Ga", "Ga", "Ga", "Ga", "Ga", "Ga", "Ga", "Ga", "Ga", "Ga", "Ga", "Pt", "Pt", "Pt", "Pt", "Pt", "Pt", "Pt", "Pt", "Ga", "Ga", "Ga", "Ga", "Ga", "Ga", "Ga", "Ga", "Ga", "Ga", "Ga", "Ga"], "cartesian_positions_angstrom": [[-1.484, 6.769, -18.315], [-5.407, 8.35, -18.28], [-9.242, 9.58, -18.171], [2.225, 5.485, -18.243], [-10.55, 12.225, -18.182], [-6.672, 11.005, -18.092], [-2.935, 2.814, -17.892], [-2.773, 9.795, -17.946], [-3.423, 7.52, -16.993], [1.656, 3.334, -16.812], [-6.073, 12.977, -16.668], [-5.966, 6.397, -16.629], [0.281, 5.996, -16.611], [-7.436, 15.663, -16.612], [-7.302, 8.887, -16.61], [-0.937, 2.032, -16.56], [-2.074, 4.809, -16.497], [-4.715, 10.559, -16.478], [-0.788, 9.36, -16.382], [-8.634, 11.672, -16.387], [-3.867, 6.112, -15.075], [-0.115, 3.802, -15.024], [-8.046, 13.712, -15.039], [-9.285, 9.598, -15.023], [-4.05, 12.431, -14.839], [-5.484, 8.781, -14.79], [2.131, 5.541, -14.804], [-2.562, 8.565, -14.802], [-7.223, 10.204, -13.853], [-6.289, 12.501, -13.786], [1.472, 2.216, -13.785], [-10.99, 10.809, -13.77], [-1.237, 2.105, -13.748], [-3.9, 10.291, -13.741], [-1.093, 9.976, -13.635], [-5.843, 6.758, -13.466], [-1.941, 6.748, -13.456], [-2.5, 4.298, -13.427], [0.089, 5.57, -13.398], [-5.818, 13.549, -11.663], [-7.558, 15.134, -11.663], [-7.663, 9.388, -11.653], [2.008, 2.948, -11.599], [-1.701, 2.824, -11.549], [-3.899, 9.441, -11.512], [-5.772, 8.006, -11.464], [-3.916, 3.932, -11.488], [-2.011, 8.003, -11.456], [0.131, 4.315, -11.388], [-7.698, 10.84, -9.744], [-9.542, 12.326, -9.732], [-5.796, 12.222, -9.7], [-11.461, 10.968, -9.682], [-3.891, 10.845, -9.619], [1.992, 6.869, -9.614], [-3.877, 5.369, -9.601], [-5.793, 6.713, -9.54], [-1.972, 6.749, -9.505], [0.044, 5.57, -9.473], [-7.709, 9.521, -7.758], [-5.778, 13.588, -7.753], [-7.654, 15.01, -7.749], [-9.56, 13.623, -7.74], [-3.883, 9.508, -7.677], [-5.798, 8.142, -7.675], [-1.875, 2.763, -7.678], [-3.856, 4.037, -7.67], [-1.961, 8.153, -7.638], [0.058, 4.108, -7.65], [-5.782, 12.252, -5.794], [-1.929, 6.782, -5.743], [-5.784, 6.791, -5.756], [-9.592, 12.258, -5.798], [1.952, 6.809, -5.774], [-7.694, 10.867, -5.801], [-3.858, 5.431, -5.768], [-3.868, 10.883, -5.767], [-11.513, 10.887, -5.786], [0.023, 5.458, -5.741], [-7.693, 9.519, -3.846], [-3.846, 4.08, -3.846], [-3.846, 9.519, -3.846], [-7.693, 14.959, -3.846], [0.0, 4.08, -3.846], [-5.77, 13.599, -3.846], [-1.923, 8.159, -3.846], [-5.77, 8.159, -3.846], [-9.616, 13.599, -3.846], [-1.923, 2.72, -3.846], [-5.77, 12.239, -1.923], [-1.923, 6.8, -1.923], [-5.77, 6.8, -1.923], [-9.616, 12.239, -1.923], [1.923, 6.8, -1.923], [-7.693, 10.879, -1.923], [-3.846, 5.44, -1.923], [-3.846, 10.879, -1.923], [-11.539, 10.879, -1.923], [0.0, 5.44, -1.923], [-7.693, 9.519, 0.0], [-3.846, 4.08, 0.0], [-3.846, 9.519, 0.0], [-7.693, 14.959, 0.0], [0.0, 4.08, 0.0], [-5.77, 13.599, 0.0], [-1.923, 8.159, 0.0], [-5.77, 8.159, 0.0], [-9.616, 13.599, 0.0], [-1.923, 2.72, 0.0], [-5.77, 12.239, 1.923], [-1.923, 6.8, 1.923], [-5.77, 6.8, 1.923], [-9.616, 12.239, 1.923], [1.923, 6.8, 1.923], [-7.693, 10.879, 1.923], [-3.846, 5.44, 1.923], [-3.846, 10.879, 1.923], [-11.539, 10.879, 1.923], [0.0, 5.44, 1.923], [-7.693, 9.519, 3.846], [-3.846, 4.08, 3.846], [-3.846, 9.519, 3.846], [-7.693, 14.959, 3.846], [0.0, 4.08, 3.846], [-5.77, 13.599, 3.846], [-1.923, 8.159, 3.846], [-5.77, 8.159, 3.846], [-9.616, 13.599, 3.846], [-1.923, 2.72, 3.846], [-5.764, 12.27, 5.783], [-1.94, 6.778, 5.761], [-5.754, 6.808, 5.746], [-9.617, 12.239, 5.775], [1.904, 6.758, 5.782], [-7.688, 10.912, 5.751], [-3.855, 5.42, 5.748], [-3.836, 10.904, 5.791], [-11.542, 10.856, 5.831], [-0.025, 5.402, 5.78], [-5.743, 8.26, 7.587], [-3.878, 3.993, 7.612], [-0.035, 3.953, 7.65], [-5.756, 13.675, 7.681], [-9.6, 13.591, 7.698], [-7.675, 9.563, 7.669], [-1.958, 8.114, 7.695], [-3.811, 9.573, 7.746], [-1.977, 2.615, 7.747], [-7.715, 15.016, 7.86], [-3.911, 5.41, 9.438], [-5.667, 6.932, 9.461], [-1.922, 6.604, 9.509], [-7.667, 10.956, 9.554], [-0.072, 5.201, 9.595], [-5.712, 12.321, 9.594], [-9.673, 12.251, 9.649], [-3.652, 10.912, 9.743], [1.761, 6.732, 9.756], [3.758, 5.438, 9.942], [-5.188, 8.354, 11.306], [-4.425, 4.221, 11.37], [-5.798, 13.857, 11.435], [-0.555, 4.114, 11.674], [-1.807, 7.4, 11.688], [-6.556, 10.301, 11.681], [-9.026, 13.254, 11.675], [0.933, 7.846, 11.725], [-2.963, 9.556, 11.779], [-8.877, 10.68, 11.78], [-4.693, 11.715, 11.901], [-7.682, 15.204, 12.053], [-6.139, 6.354, 12.411], [-2.664, 4.516, 12.978], [-0.224, 6.15, 13.014], [-3.914, 7.167, 13.113], [-7.408, 8.477, 13.048], [-7.056, 12.538, 13.14], [1.181, 3.592, 13.194], [-10.646, 11.829, 13.53], [2.206, 5.709, 14.13], [-3.298, 9.28, 14.455], [-9.664, 9.152, 14.384], [-4.586, 11.983, 14.506], [0.489, 7.953, 14.593], [-4.583, 5.274, 14.644], [-7.199, 10.409, 14.597], [-0.692, 3.989, 14.754], [-2.02, 6.693, 14.825], [-8.559, 13.574, 14.766], [-5.744, 7.921, 14.876], [-9.304, 11.191, 15.788], [-5.237, 10.009, 16.168], [-1.416, 8.695, 16.207], [-1.454, 1.799, 16.122], [-2.634, 4.578, 16.213], [-6.584, 12.667, 16.077], [-2.694, 11.322, 16.205], [1.134, 3.104, 16.277], [1.785, 5.178, 17.443], [-9.818, 9.248, 17.428], [-2.067, 6.556, 17.643], [-5.94, 7.872, 17.62], [0.566, 7.962, 17.695], [0.546, 1.054, 17.568], [-3.342, 9.335, 17.76], [-7.308, 10.721, 17.588], [-0.684, 3.969, 17.864], [-8.455, 13.419, 17.822], [-4.573, 5.358, 17.837], [-4.668, 12.137, 17.752], [-0.099, 5.987, 19.24], [-7.81, 15.459, 19.145], [-3.994, 7.319, 19.277], [-7.9, 8.694, 19.123], [-1.333, 1.859, 19.251], [-9.083, 11.35, 19.307], [-1.361, 8.678, 19.264], [-5.323, 10.007, 19.226], [-0.776, 3.888, 20.628], [-8.397, 13.38, 20.608], [-4.595, 5.195, 20.667], [-4.58, 12.001, 20.528], [-1.989, 6.68, 20.809], [1.913, 5.351, 20.782], [-5.989, 8.081, 20.832], [-9.77, 9.364, 20.822], [0.594, 8.11, 20.905], [0.604, 1.347, 20.9], [-3.333, 9.44, 20.853], [-7.174, 10.703, 20.98]]}, "structure_relaxed_in_r2scan": {"lattice_angstrom": [[3.846, 5.44, 0.0], [-11.539, 10.879, 0.0], [-4.935, 5.999, 40.465]], "species": ["Pt", "Pt", "Pt", "Pt", "Pt", "Pt", "Pt", "Pt", "Ga", "Ga", "Ga", "Ga", "Ga", "Ga", "Ga", "Ga", "Ga", "Ga", "Ga", "Ga", "Pt", "Pt", "Pt", "Pt", "Pt", "Pt", "Pt", "Pt", "Si", "Si", "Si", "Si", "Si", "Si", "Si", "Si", "Si", "Pt", "Si", "Si", "Si", "Si", "Si", "Si", "Si", "Si", "Si", "Si", "Si", "Si", "Si", "Si", "Si", "Si", "Si", "Si", "Si", "Si", "Si", "Si", "Si", "Si", "Si", "Si", "Si", "Si", "Si", "Si", "Si", "Si", "Si", "Si", "Si", "Si", "Si", "Si", "Si", "Si", "Si", "Si", "Si", "Si", "Si", "Si", "Si", "Si", "Si", "Si", "Si", "Si", "Si", "Si", "Si", "Si", "Si", "Si", "Si", "Si", "Si", "Si", "Si", "Si", "Si", "Si", "Si", "Si", "Si", "Si", "Si", "Si", "Si", "Si", "Si", "Si", "Si", "Si", "Si", "Si", "Si", "Si", "Si", "Si", "Si", "Si", "Si", "Si", "Si", "Si", "Si", "Si", "Si", "Si", "Si", "Si", "Si", "Si", "Si", "Si", "Si", "Si", "Si", "Si", "Si", "Si", "Si", "Si", "Si", "Si", "Si", "Si", "Si", "Si", "Si", "Si", "Si", "Si", "Si", "Si", "Si", "Si", "Si", "Si", "Si", "Si", "Si", "Si", "Si", "Pt", "Pt", "Pt", "Pt", "Si", "Pt", "Pt", "Pt", "Pt", "Pt", "Pt", "Ga", "Ga", "Ga", "Ga", "Ga", "Ga", "Ga", "Ga", "Ga", "Ga", "Ga", "Ga", "Pt", "Pt", "Pt", "Pt", "Pt", "Pt", "Pt", "Pt", "Ga", "Ga", "Ga", "Ga", "Ga", "Ga", "Ga", "Ga", "Ga", "Ga", "Ga", "Ga", "Pt", "Pt", "Pt", "Pt", "Pt", "Pt", "Pt", "Pt", "Ga", "Ga", "Ga", "Ga", "Ga", "Ga", "Ga", "Ga", "Ga", "Ga", "Ga", "Ga"], "cartesian_positions_angstrom": [[-1.487, 6.764, -18.219], [-5.435, 8.33, -18.351], [-9.23, 9.508, -18.162], [2.222, 5.467, -18.21], [-10.508, 12.198, -18.135], [-6.594, 11.005, -18.081], [-2.898, 2.819, -17.976], [-2.776, 9.816, -17.943], [-3.493, 7.561, -16.99], [1.644, 3.321, -16.778], [-6.043, 12.97, -16.628], [-5.949, 6.42, -16.64], [0.294, 5.947, -16.601], [-7.423, 15.663, -16.61], [-7.261, 8.901, -16.609], [-0.964, 2.02, -16.562], [-2.06, 4.783, -16.537], [-4.682, 10.548, -16.459], [-0.761, 9.379, -16.458], [-8.571, 11.688, -16.408], [-3.809, 6.067, -15.106], [-0.128, 3.771, -15.018], [-8.015, 13.741, -15.037], [-9.264, 9.636, -15.063], [-4.034, 12.438, -14.856], [-5.486, 8.793, -14.75], [2.104, 5.516, -14.749], [-2.54, 8.562, -14.837], [-7.234, 10.206, -13.834], [-6.273, 12.495, -13.781], [1.515, 2.216, -13.766], [-10.98, 10.766, -13.76], [-1.148, 2.06, -13.719], [-3.885, 10.297, -13.74], [-1.106, 10.008, -13.653], [-5.849, 6.756, -13.465], [-1.94, 6.75, -13.475], [-2.492, 4.264, -13.404], [0.069, 5.546, -13.396], [-5.822, 13.533, -11.644], [-7.564, 15.115, -11.634], [-7.681, 9.377, -11.632], [1.99, 2.95, -11.567], [-1.699, 2.809, -11.545], [-3.912, 9.452, -11.505], [-5.779, 8.009, -11.452], [-3.956, 3.913, -11.507], [-2.04, 7.987, -11.463], [0.118, 4.317, -11.371], [-7.715, 10.836, -9.736], [-9.562, 12.323, -9.714], [-5.806, 12.213, -9.687], [-11.483, 10.964, -9.672], [-3.893, 10.846, -9.614], [1.97, 6.874, -9.609], [-3.889, 5.345, -9.607], [-5.79, 6.709, -9.536], [-2.002, 6.744, -9.504], [0.017, 5.576, -9.467], [-7.718, 9.519, -7.757], [-5.787, 13.583, -7.75], [-7.661, 15.01, -7.744], [-9.568, 13.623, -7.736], [-3.892, 9.514, -7.675], [-5.803, 8.139, -7.676], [-1.888, 2.764, -7.679], [-3.869, 4.03, -7.673], [-1.979, 8.151, -7.641], [0.048, 4.108, -7.649], [-5.788, 12.252, -5.791], [-1.937, 6.781, -5.746], [-5.79, 6.794, -5.756], [-9.596, 12.259, -5.795], [1.949, 6.808, -5.774], [-7.699, 10.864, -5.8], [-3.867, 5.428, -5.772], [-3.873, 10.884, -5.765], [-11.516, 10.884, -5.783], [0.018, 5.457, -5.743], [-7.693, 9.519, -3.846], [-3.846, 4.08, -3.846], [-3.846, 9.519, -3.846], [-7.693, 14.959, -3.846], [0.0, 4.08, -3.846], [-5.77, 13.599, -3.846], [-1.923, 8.159, -3.846], [-5.77, 8.159, -3.846], [-9.616, 13.599, -3.846], [-1.923, 2.72, -3.846], [-5.77, 12.239, -1.923], [-1.923, 6.8, -1.923], [-5.77, 6.8, -1.923], [-9.616, 12.239, -1.923], [1.923, 6.8, -1.923], [-7.693, 10.879, -1.923], [-3.846, 5.44, -1.923], [-3.846, 10.879, -1.923], [-11.539, 10.879, -1.923], [0.0, 5.44, -1.923], [-7.693, 9.519, 0.0], [-3.846, 4.08, 0.0], [-3.846, 9.519, 0.0], [-7.693, 14.959, 0.0], [0.0, 4.08, 0.0], [-5.77, 13.599, 0.0], [-1.923, 8.159, 0.0], [-5.77, 8.159, 0.0], [-9.616, 13.599, 0.0], [-1.923, 2.72, 0.0], [-5.77, 12.239, 1.923], [-1.923, 6.8, 1.923], [-5.77, 6.8, 1.923], [-9.616, 12.239, 1.923], [1.923, 6.8, 1.923], [-7.693, 10.879, 1.923], [-3.846, 5.44, 1.923], [-3.846, 10.879, 1.923], [-11.539, 10.879, 1.923], [0.0, 5.44, 1.923], [-7.693, 9.519, 3.846], [-3.846, 4.08, 3.846], [-3.846, 9.519, 3.846], [-7.693, 14.959, 3.846], [0.0, 4.08, 3.846], [-5.77, 13.599, 3.846], [-1.923, 8.159, 3.846], [-5.77, 8.159, 3.846], [-9.616, 13.599, 3.846], [-1.923, 2.72, 3.846], [-5.771, 12.264, 5.772], [-1.948, 6.788, 5.763], [-5.755, 6.811, 5.75], [-9.612, 12.244, 5.771], [1.908, 6.76, 5.779], [-7.694, 10.903, 5.751], [-3.858, 5.419, 5.751], [-3.839, 10.903, 5.794], [-11.536, 10.86, 5.834], [-0.029, 5.416, 5.764], [-5.762, 8.257, 7.595], [-3.883, 3.993, 7.616], [-0.028, 3.952, 7.606], [-5.769, 13.654, 7.671], [-9.591, 13.602, 7.686], [-7.696, 9.553, 7.666], [-1.973, 8.119, 7.698], [-3.835, 9.584, 7.758], [-1.971, 2.622, 7.738], [-7.709, 15.027, 7.864], [-3.936, 5.43, 9.43], [-5.719, 6.925, 9.466], [-1.928, 6.598, 9.501], [-7.695, 10.935, 9.557], [-0.05, 5.218, 9.524], [-5.75, 12.295, 9.591], [-9.667, 12.261, 9.632], [-3.671, 10.893, 9.777], [1.773, 6.742, 9.743], [3.771, 5.452, 9.943], [-5.227, 8.284, 11.36], [-4.488, 4.182, 11.326], [-5.896, 13.803, 11.4], [-0.465, 4.246, 11.645], [-1.825, 7.378, 11.68], [-6.584, 10.24, 11.802], [-9.034, 13.252, 11.669], [0.825, 7.785, 11.698], [-3.003, 9.504, 11.792], [-8.906, 10.562, 11.69], [-4.717, 11.678, 11.928], [-7.718, 15.24, 12.081], [-6.182, 6.249, 12.578], [-2.601, 4.477, 12.769], [-0.284, 6.158, 13.089], [-3.95, 7.096, 13.121], [-7.359, 8.404, 13.151], [-7.119, 12.487, 13.07], [1.172, 3.595, 13.186], [-10.624, 11.829, 13.506], [2.181, 5.739, 14.125], [-3.281, 9.268, 14.479], [-9.573, 9.102, 14.431], [-4.555, 11.949, 14.536], [0.497, 8.03, 14.558], [-4.529, 5.245, 14.683], [-7.157, 10.408, 14.631], [-0.686, 4.052, 14.768], [-2.029, 6.693, 14.87], [-8.484, 13.665, 14.732], [-5.659, 7.935, 14.954], [-9.298, 11.246, 15.697], [-5.183, 10.055, 16.194], [-1.413, 8.709, 16.203], [-1.488, 1.838, 16.099], [-2.604, 4.573, 16.265], [-6.56, 12.694, 16.057], [-2.621, 11.385, 16.278], [1.173, 3.08, 16.244], [1.795, 5.19, 17.417], [-9.792, 9.285, 17.409], [-2.06, 6.576, 17.681], [-5.934, 7.928, 17.692], [0.522, 7.94, 17.701], [0.556, 1.034, 17.508], [-3.323, 9.326, 17.759], [-7.284, 10.741, 17.58], [-0.63, 3.973, 17.837], [-8.432, 13.413, 17.803], [-4.534, 5.362, 17.873], [-4.634, 12.168, 17.76], [-0.113, 5.979, 19.293], [-7.772, 15.472, 19.073], [-3.993, 7.34, 19.311], [-7.91, 8.716, 19.163], [-1.318, 1.858, 19.146], [-9.02, 11.384, 19.318], [-1.371, 8.71, 19.283], [-5.297, 10.06, 19.216], [-0.81, 3.871, 20.599], [-8.379, 13.442, 20.595], [-4.608, 5.228, 20.705], [-4.599, 12.052, 20.568], [-1.982, 6.689, 20.832], [1.952, 5.365, 20.718], [-5.944, 8.099, 20.826], [-9.804, 9.39, 20.807], [0.612, 8.118, 20.857], [0.612, 1.354, 20.834], [-3.323, 9.464, 20.867], [-7.13, 10.765, 20.957]]}}, {"contact_face": "(01-11)", "contact_strains_percent": [4.6, -1.9], "area_angstrom2": 83.7, "formula": "Ga39Pt33Si110", "electron_barrier_eV": 0.71, "hole_barrier_eV": 0.41, "interface_energy_J_per_m2": 0.62, "k_mesh": [4, 2, 1], "largest_force_eV_per_angstrom": 0.094, "relaxation_settled": true, "thickest_mixed_layer_angstrom": 2.3, "contact_atoms": 72, "contact_atoms_over_3.6_angstrom_from_the_semiconductors": 45, "structure_from_the_learned_potential": {"lattice_angstrom": [[3.846, 5.44, 0.0], [-11.539, 5.44, 0.0], [0.141, 0.581, 40.58]], "species": ["Pt", "Pt", "Pt", "Ga", "Ga", "Ga", "Ga", "Ga", "Pt", "Ga", "Ga", "Ga", "Pt", "Pt", "Pt", "Ga", "Si", "Pt", "Pt", "Si", "Si", "Si", "Si", "Si", "Pt", "Si", "Si", "Pt", "Si", "Si", "Si", "Si", "Si", "Si", "Si", "Si", "Si", "Si", "Si", "Si", "Si", "Si", "Si", "Si", "Si", "Si", "Si", "Si", "Si", "Si", "Si", "Si", "Si", "Si", "Si", "Si", "Si", "Si", "Si", "Si", "Si", "Si", "Si", "Si", "Si", "Si", "Si", "Si", "Si", "Si", "Si", "Si", "Si", "Si", "Si", "Si", "Si", "Si", "Si", "Si", "Si", "Si", "Si", "Si", "Si", "Si", "Si", "Si", "Si", "Si", "Si", "Si", "Si", "Si", "Si", "Si", "Si", "Si", "Si", "Si", "Si", "Si", "Si", "Si", "Si", "Si", "Si", "Si", "Si", "Si", "Si", "Si", "Si", "Si", "Si", "Si", "Si", "Si", "Si", "Si", "Si", "Si", "Si", "Si", "Si", "Si", "Si", "Pt", "Pt", "Si", "Si", "Pt", "Si", "Ga", "Ga", "Pt", "Pt", "Ga", "Pt", "Pt", "Ga", "Ga", "Ga", "Ga", "Ga", "Pt", "Ga", "Pt", "Pt", "Ga", "Ga", "Ga", "Pt", "Pt", "Pt", "Ga", "Ga", "Ga", "Ga", "Ga", "Ga", "Pt", "Pt", "Pt", "Ga", "Ga", "Ga", "Pt", "Pt", "Pt", "Ga", "Ga", "Ga", "Ga", "Ga", "Ga", "Pt", "Pt", "Pt", "Ga", "Ga", "Ga"], "cartesian_positions_angstrom": [[-7.552, 3.81, -18.122], [1.318, 2.202, -18.103], [-1.176, 5.554, -17.837], [-7.722, 6.595, -17.879], [-5.149, 3.033, -17.718], [1.314, 4.73, -17.69], [-5.305, 7.727, -16.738], [-0.365, 0.958, -16.667], [-9.394, 5.329, -16.403], [-2.876, 4.512, -16.038], [0.01, 6.63, -15.904], [1.739, 2.725, -15.554], [-7.485, 7.27, -15.42], [-0.571, 3.618, -15.351], [-4.952, 3.286, -15.229], [-7.132, 4.509, -15.365], [-7.25, 9.625, -15.248], [-3.454, 6.876, -15.014], [1.957, 5.361, -14.982], [-5.473, 7.606, -14.1], [-1.226, 1.959, -13.847], [-4.606, 5.128, -13.726], [-0.073, 5.149, -13.604], [-1.586, 7.006, -13.586], [-9.109, 4.506, -13.597], [-9.095, 6.941, -13.4], [-11.381, 5.545, -13.244], [-6.809, 6.034, -12.954], [-1.925, 2.769, -11.697], [-3.865, 4.141, -11.671], [-5.9, 8.071, -11.606], [-7.636, 4.079, -11.619], [-1.876, 8.124, -11.535], [0.009, 4.091, -11.514], [1.936, 2.771, -11.49], [-7.72, 9.575, -11.391], [-1.919, 1.41, -9.716], [-3.837, 5.439, -9.682], [-5.777, 6.767, -9.622], [-7.696, 5.387, -9.636], [0.022, 5.468, -9.62], [-1.915, 6.792, -9.615], [-9.577, 6.806, -9.601], [0.012, 0.067, -9.527], [-1.92, 2.74, -7.747], [-3.848, 4.09, -7.735], [-5.771, 8.15, -7.699], [-5.766, 2.717, -7.695], [0.018, 4.088, -7.707], [1.942, 2.728, -7.681], [-7.695, 4.066, -7.686], [-7.684, 9.534, -7.654], [-5.768, 6.795, -5.772], [-1.918, 6.797, -5.772], [-9.609, 6.802, -5.764], [-1.922, 1.377, -5.799], [-7.692, 5.435, -5.77], [-3.844, 5.435, -5.786], [-11.538, 5.455, -5.749], [0.007, 5.441, -5.776], [-7.693, 4.08, -3.846], [-3.846, 4.08, -3.846], [-7.693, 9.519, -3.846], [0.0, 4.08, -3.846], [-5.77, 8.159, -3.846], [-5.77, 2.72, -3.846], [-9.616, 8.159, -3.846], [-1.923, 2.72, -3.846], [-5.77, 6.8, -1.923], [-1.923, 6.8, -1.923], [-9.616, 6.8, -1.923], [-1.923, 1.36, -1.923], [-7.693, 5.44, -1.923], [-3.846, 5.44, -1.923], [-11.539, 5.44, -1.923], [0.0, 5.44, -1.923], [-7.693, 4.08, 0.0], [-3.846, 4.08, 0.0], [-7.693, 9.519, 0.0], [0.0, 4.08, 0.0], [-5.77, 8.159, 0.0], [-5.77, 2.72, 0.0], [-9.616, 8.159, 0.0], [-1.923, 2.72, 0.0], [-5.77, 6.8, 1.923], [-1.923, 6.8, 1.923], [-9.616, 6.8, 1.923], [-1.923, 1.36, 1.923], [-7.693, 5.44, 1.923], [-3.846, 5.44, 1.923], [-11.539, 5.44, 1.923], [0.0, 5.44, 1.923], [-7.693, 4.08, 3.846], [-3.846, 4.08, 3.846], [-7.693, 9.519, 3.846], [0.0, 4.08, 3.846], [-5.77, 8.159, 3.846], [-5.77, 2.72, 3.846], [-9.616, 8.159, 3.846], [-1.923, 2.72, 3.846], [-5.753, 6.821, 5.817], [-1.934, 6.795, 5.735], [-9.623, 6.778, 5.744], [-1.937, 1.348, 5.79], [-7.685, 5.462, 5.754], [-3.846, 5.426, 5.8], [-11.551, 5.418, 5.8], [-0.015, 5.429, 5.764], [-5.796, 2.77, 7.594], [-0.017, 4.008, 7.643], [-9.625, 8.126, 7.654], [-7.697, 4.154, 7.694], [-3.845, 4.077, 7.753], [-7.702, 9.488, 7.744], [-5.746, 8.184, 7.778], [-1.942, 2.673, 7.744], [-1.926, 6.763, 9.396], [-0.052, 5.408, 9.486], [-9.686, 6.764, 9.563], [-7.651, 5.547, 9.616], [-1.946, 1.251, 9.684], [-3.823, 5.394, 9.745], [-7.696, 10.758, 9.735], [-5.694, 6.909, 9.812], [-5.573, 2.755, 11.186], [-7.579, 3.974, 11.352], [1.284, 2.771, 11.323], [0.701, 4.998, 11.631], [-3.799, 4.262, 11.858], [-2.357, 2.231, 11.816], [-7.268, 9.622, 11.843], [-5.504, 7.957, 12.014], [-5.758, 5.619, 12.37], [-1.457, 4.684, 12.869], [-3.298, 6.79, 12.957], [-0.293, 2.438, 13.054], [-0.623, 7.126, 13.056], [-10.037, 5.939, 13.181], [2.438, 3.535, 13.231], [-7.632, 4.826, 13.608], [1.86, 5.975, 13.808], [-7.336, 7.365, 13.874], [-4.986, 3.914, 14.165], [-5.179, 8.554, 14.927], [-2.602, 5.096, 15.404], [-2.75, 7.636, 15.357], [0.016, 1.522, 15.424], [-0.286, 4.068, 15.504], [-9.214, 5.888, 15.621], [-6.912, 4.785, 16.103], [-9.299, 8.578, 15.774], [-0.259, 6.764, 15.637], [-4.403, 3.836, 16.61], [-6.879, 7.499, 16.462], [1.952, 5.708, 16.45], [-4.463, 6.571, 16.915], [-6.998, 10.085, 16.932], [-1.933, 2.876, 16.961], [-2.309, 8.01, 18.041], [-8.757, 6.326, 18.112], [0.22, 4.473, 18.013], [-6.25, 5.315, 18.474], [-8.822, 8.956, 18.382], [-3.715, 1.678, 18.536], [-6.44, 7.893, 18.942], [-1.325, 0.641, 18.944], [-3.905, 4.238, 19.083], [-3.969, 6.899, 19.491], [-10.418, 5.094, 19.503], [-1.392, 3.256, 19.472], [-7.9, 4.11, 19.871], [1.036, 2.331, 19.839], [-1.529, 5.855, 19.846], [-5.733, 5.652, 21.067], [-8.393, 9.3, 20.982], [-3.3, 2.01, 21.122], [-5.828, 8.269, 21.345], [-0.772, 1.108, 21.396], [-3.238, 4.681, 21.454], [-9.945, 5.393, 21.925], [-0.9, 3.703, 22.02], [-3.21, 7.307, 21.962]]}, "structure_relaxed_in_r2scan": {"lattice_angstrom": [[3.846, 5.44, 0.0], [-11.539, 5.44, 0.0], [0.046, 0.672, 40.569]], "species": ["Pt", "Pt", "Pt", "Ga", "Ga", "Ga", "Ga", "Ga", "Pt", "Ga", "Ga", "Ga", "Pt", "Pt", "Pt", "Ga", "Si", "Pt", "Pt", "Si", "Si", "Si", "Si", "Si", "Pt", "Si", "Si", "Pt", "Si", "Si", "Si", "Si", "Si", "Si", "Si", "Si", "Si", "Si", "Si", "Si", "Si", "Si", "Si", "Si", "Si", "Si", "Si", "Si", "Si", "Si", "Si", "Si", "Si", "Si", "Si", "Si", "Si", "Si", "Si", "Si", "Si", "Si", "Si", "Si", "Si", "Si", "Si", "Si", "Si", "Si", "Si", "Si", "Si", "Si", "Si", "Si", "Si", "Si", "Si", "Si", "Si", "Si", "Si", "Si", "Si", "Si", "Si", "Si", "Si", "Si", "Si", "Si", "Si", "Si", "Si", "Si", "Si", "Si", "Si", "Si", "Si", "Si", "Si", "Si", "Si", "Si", "Si", "Si", "Si", "Si", "Si", "Si", "Si", "Si", "Si", "Si", "Si", "Si", "Si", "Si", "Si", "Si", "Si", "Si", "Si", "Si", "Si", "Pt", "Pt", "Si", "Si", "Pt", "Si", "Ga", "Ga", "Pt", "Pt", "Ga", "Pt", "Pt", "Ga", "Ga", "Ga", "Ga", "Ga", "Pt", "Ga", "Pt", "Pt", "Ga", "Ga", "Ga", "Pt", "Pt", "Pt", "Ga", "Ga", "Ga", "Ga", "Ga", "Ga", "Pt", "Pt", "Pt", "Ga", "Ga", "Ga", "Pt", "Pt", "Pt", "Ga", "Ga", "Ga", "Ga", "Ga", "Ga", "Pt", "Pt", "Pt", "Ga", "Ga", "Ga"], "cartesian_positions_angstrom": [[-7.34, 3.62, -18.015], [1.419, 2.25, -18.0], [-1.093, 5.502, -17.796], [-7.698, 6.592, -17.896], [-4.946, 2.922, -17.738], [1.387, 4.762, -17.624], [-5.361, 7.772, -16.727], [-0.246, 0.863, -16.752], [-9.332, 5.234, -16.504], [-2.904, 4.604, -16.056], [0.099, 6.647, -15.888], [1.705, 2.87, -15.464], [-7.56, 7.294, -15.428], [-0.681, 3.597, -15.373], [-4.913, 3.315, -15.257], [-7.092, 4.466, -15.414], [-7.215, 9.637, -15.226], [-3.543, 6.918, -14.975], [2.085, 5.426, -14.984], [-5.543, 7.69, -14.092], [-1.216, 1.982, -13.779], [-4.619, 5.145, -13.726], [-0.027, 5.125, -13.676], [-1.576, 7.01, -13.663], [-9.051, 4.596, -13.698], [-9.121, 6.978, -13.351], [-11.372, 5.54, -13.185], [-6.799, 6.121, -12.905], [-1.934, 2.794, -11.655], [-3.903, 4.137, -11.67], [-5.944, 8.023, -11.494], [-7.738, 4.006, -11.664], [-1.92, 8.107, -11.594], [-0.005, 4.134, -11.531], [1.906, 2.794, -11.452], [-7.729, 9.562, -11.342], [-1.932, 1.421, -9.688], [-3.864, 5.424, -9.669], [-5.82, 6.718, -9.559], [-7.737, 5.345, -9.671], [-0.001, 5.495, -9.626], [-1.953, 6.803, -9.644], [-9.599, 6.794, -9.592], [-0.016, 0.066, -9.501], [-1.933, 2.748, -7.735], [-3.864, 4.086, -7.726], [-5.798, 8.131, -7.671], [-5.786, 2.713, -7.712], [0.005, 4.1, -7.718], [1.926, 2.727, -7.681], [-7.722, 4.048, -7.708], [-7.7, 9.53, -7.636], [-5.783, 6.784, -5.753], [-1.93, 6.802, -5.78], [-9.619, 6.801, -5.765], [-1.929, 1.379, -5.794], [-7.707, 5.423, -5.782], [-3.854, 5.433, -5.785], [-11.549, 5.455, -5.741], [-0.002, 5.442, -5.777], [-7.693, 4.08, -3.846], [-3.846, 4.08, -3.846], [-7.693, 9.519, -3.846], [0.0, 4.08, -3.846], [-5.77, 8.159, -3.846], [-5.77, 2.72, -3.846], [-9.616, 8.159, -3.846], [-1.923, 2.72, -3.846], [-5.77, 6.8, -1.923], [-1.923, 6.8, -1.923], [-9.616, 6.8, -1.923], [-1.923, 1.36, -1.923], [-7.693, 5.44, -1.923], [-3.846, 5.44, -1.923], [-11.539, 5.44, -1.923], [0.0, 5.44, -1.923], [-7.693, 4.08, 0.0], [-3.846, 4.08, 0.0], [-7.693, 9.519, 0.0], [0.0, 4.08, 0.0], [-5.77, 8.159, 0.0], [-5.77, 2.72, 0.0], [-9.616, 8.159, 0.0], [-1.923, 2.72, 0.0], [-5.77, 6.8, 1.923], [-1.923, 6.8, 1.923], [-9.616, 6.8, 1.923], [-1.923, 1.36, 1.923], [-7.693, 5.44, 1.923], [-3.846, 5.44, 1.923], [-11.539, 5.44, 1.923], [0.0, 5.44, 1.923], [-7.693, 4.08, 3.846], [-3.846, 4.08, 3.846], [-7.693, 9.519, 3.846], [0.0, 4.08, 3.846], [-5.77, 8.159, 3.846], [-5.77, 2.72, 3.846], [-9.616, 8.159, 3.846], [-1.923, 2.72, 3.846], [-5.749, 6.831, 5.823], [-1.925, 6.803, 5.737], [-9.616, 6.784, 5.744], [-1.936, 1.351, 5.794], [-7.678, 5.468, 5.744], [-3.84, 5.435, 5.797], [-11.548, 5.426, 5.798], [-0.011, 5.429, 5.76], [-5.788, 2.783, 7.594], [-0.007, 3.998, 7.625], [-9.606, 8.131, 7.651], [-7.693, 4.165, 7.68], [-3.84, 4.097, 7.755], [-7.7, 9.511, 7.745], [-5.746, 8.202, 7.786], [-1.942, 2.682, 7.747], [-1.91, 6.753, 9.38], [-0.034, 5.401, 9.448], [-9.661, 6.784, 9.574], [-7.627, 5.554, 9.607], [-1.948, 1.262, 9.694], [-3.828, 5.421, 9.736], [-7.691, 10.791, 9.739], [-5.677, 6.936, 9.807], [-5.611, 2.741, 11.188], [-7.609, 3.959, 11.327], [1.316, 2.725, 11.389], [0.627, 4.94, 11.617], [-3.861, 4.293, 11.847], [-2.426, 2.246, 11.812], [-7.284, 9.66, 11.861], [-5.525, 7.984, 12.063], [-5.729, 5.666, 12.467], [-1.51, 4.674, 12.837], [-3.304, 6.793, 13.003], [-0.374, 2.419, 13.035], [-0.654, 7.118, 13.048], [-10.01, 5.996, 13.12], [2.45, 3.583, 13.248], [-7.628, 4.828, 13.569], [1.794, 5.965, 13.79], [-7.385, 7.352, 13.899], [-4.958, 3.876, 14.18], [-5.179, 8.534, 14.902], [-2.624, 5.075, 15.352], [-2.747, 7.624, 15.369], [0.018, 1.492, 15.38], [-0.279, 4.077, 15.419], [-9.213, 5.905, 15.584], [-6.896, 4.769, 16.08], [-9.318, 8.554, 15.823], [-0.28, 6.726, 15.661], [-4.365, 3.786, 16.601], [-6.882, 7.48, 16.451], [1.964, 5.689, 16.403], [-4.471, 6.551, 16.909], [-6.987, 10.068, 16.912], [-1.892, 2.844, 16.913], [-2.305, 8.005, 18.04], [-8.741, 6.313, 18.094], [0.242, 4.494, 17.974], [-6.288, 5.291, 18.47], [-8.814, 8.949, 18.386], [-3.703, 1.689, 18.53], [-6.414, 7.894, 18.942], [-1.303, 0.638, 18.898], [-3.87, 4.267, 19.015], [-3.953, 6.861, 19.467], [-10.382, 5.062, 19.491], [-1.325, 3.232, 19.405], [-7.88, 4.073, 19.937], [1.076, 2.293, 19.866], [-1.488, 5.838, 19.836], [-5.733, 5.585, 21.048], [-8.462, 9.376, 20.943], [-3.313, 2.013, 21.095], [-5.751, 8.132, 21.37], [-0.819, 1.139, 21.354], [-3.184, 4.623, 21.359], [-9.99, 5.294, 21.884], [-0.861, 3.741, 21.975], [-3.225, 7.261, 21.953]]}}], "notes_on_the_results": {"notes": ["in 1 of its 4 cells the two crystals have mixed, so the interface isn't abrupt: the barrier there is that of the mixed layer found, and not of the contact's own crystal and face, and the interface energy includes the heat of that reaction, as far as this thin cell and short search let it go", "the search could add or remove atoms at the chemical potentials given, as if from a reservoir, and the interface energy includes what that gained; had the two crystals been their only source, with pure elements left over, the same cells would give 1.15 J/m², or less if those elements reacted in turn"]}, "run_times": ["structure search with the learned potential PET-MAD, 6 runs (167 to 230 atoms): 735 to 993 s each on 16 vCPUs (AMD EPYC, Intel Xeon).", "r²SCAN relaxation in our DFT code, 4 runs (167 to 230 atoms): 120 to 382 s each on 16 vCPUs (AMD EPYC, Intel Xeon).", "r²SCAN single point in our DFT code (167 atoms): 2,181 s on 16 vCPUs (Intel Xeon).", "r²SCAN single point in our DFT code, 2 runs (173 to 182 atoms): 202 to 432 s each on 16 vCPUs (AMD EPYC, Intel Xeon).", "r²SCAN single point in our DFT code (230 atoms): 134 s on 60 vCPUs (AMD EPYC)."]}